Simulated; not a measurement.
{"formula": "Ni2SiO4", "space_group": "Fd-3m", "property": "relaxed structure and ground state", "method": {"name": "r²SCAN+D3", "program": "dft", "in_general": "The crystal is relaxed with density functional theory in a plane-wave PAW code, using r²SCAN+D3, with spin. That is r²SCAN, a meta-GGA functional, with the D3(BJ) correction for dispersion forces. DFT starts from a learned potential's guess (PET-MAD or PET-OMat) where that lies near the starting structure, and from the starting structure too where the guess goes far. A few collinear magnetic orders are tried wherever a moment survives, and the relaxation keeps the starting symmetry unless such an order lowers it. All this is at 0 K, for perfectly ordered crystals, without zero-point energy, spin–orbit coupling or a Hubbard U. D3 adds an attraction between pairs of atoms, whose strength goes by their elements and their numbers of neighbours. It is used with Becke–Johnson damping and without its three-body term. D4 has one, but its pair terms differ too, since they depend on charges and have other fitted numbers. In the binding between layers, chains or molecules, that difference outweighed the triples in about half of 38 crystals that we compared. For some elements the pairs' strength can change abruptly with the number of neighbours, which put steps of up to 75 meV per atom in the energies of their measured crystals as we scaled the cells. Such steps turned up with Cr, Mn, Fe, Co, Ni, Ge, Mo, Tc, Ru, Pd, In, Sn, W, Re, Tl and Pb, though seldom with some of them."}, "notes": ["The dispersion term of r²SCAN+D3 can change abruptly with an atom's number of neighbours. As we scaled measured crystals' cells, this put steps of up to 15 meV per atom in the energies of some with Ni. We didn't check this crystal or its elements' references for such a step. One could make its cell and energy wrong."], "structure": {"origin_choice": 2, "cell": {"a": 8.022}, "sites": [["Ni", "16c", 0, 0, 0], ["Si", "8b", 0.375, 0.375, 0.375], ["O", "32e", 0.2561, 0.2561, 0.2561]], "relaxed_in": "r²SCAN+D3", "starting_structure": "a measured one from the Crystallography Open Database", "before_relaxation": {"space_group": "Fd-3m", "origin_choice": 2, "cell": {"a": 8.045}, "sites": [["Ni", "16c", 0, 0, 0], ["Si", "8b", 0.375, 0.375, 0.375], ["O", "32e", 0.2561, 0.2561, 0.2561]]}}, "values": {"volume_Å3_per_atom": 9.22, "density_g_per_cm3": 5.39, "formation_energy_eV_per_atom": -1.982, "band_gap_eV": 2.65, "least_direct_gap_eV": 2.68, "magnetic_order": "antiferromagnetic", "net_spin_moment_μB_per_formula_unit": 0.0, "largest_atomic_spin_moment_μB": 1.65}, "measured": ["Measured at 293 K: a = 8.045 Å (Yamanaka, Physics and Chemistry of Minerals, 1986; COD 9005817). That crystal was made under high pressure. The relaxed volume is 0.9% smaller. In the measured cell, the relaxed fractional coordinates put every atom within 0.01 Å of its measured place."], "notes_on_the_results": {"notes": ["Relaxed Ni₂SiO₄: space group Fd-3m, 14 atoms in the primitive cell, 9.22 Å³ per atom, 5.39 g/cm³", "Neighbours: Ni has 6 O at 2.06 Å [NiO₆ octahedron]. Si has 4 O at 1.65 Å [SiO₄ tetrahedron]. O has 1 Si at 1.65 Å and 3 Ni at 2.06 Å. The shortest Ni–Ni distance is 2.84 Å, Ni–Si 3.33 Å and Si–Si 3.47 Å.", "Formation energy: −1.982 eV per atom, from ferromagnetic fcc Ni (space group Fm-3m), Si (space group Fd-3m) and O₂ molecules.", "Magnetism: antiferromagnetic, with no net moment. Spins are opposed in 1/3 of the Ni–Ni pairs at 2.84 Å. The spins form (100) layers 2.0 Å apart, two up and two down. The moments within atomic spheres, whose radii are about 0.4 of each atom's shortest bond and so grow with it, are Ni ±1.65; O ±0.12 and ±0.04 μB.", "This is the lowest state found from seven collinear starts. On the structure relaxed from parallel spins, rougher runs with fewer k-points give the states these energies in meV per Ni, by the share of Ni–Ni pairs that are opposed: this order (1/3 at 2.84 Å and 2/3 at 4.91 Å), −3.8; 1/4 at 2.84 Å and half at 4.91 Å, −2.6; parallel, 0; 2/3 at 2.84 Å and 1/3 at 4.91 Å, +1.8. With each relaxed and with the full k-points, this state lies 3.8 meV per Ni below parallel spins. The list leaves out further states, from +9.7 up.", "Band gap (r²SCAN+D3): 2.65 eV, indirect. The least direct gap is 2.68 eV. That is in the zone of the magnetic cell, which is twice as large as the crystal's primitive cell and folds its bands."]}, "run_times": {"this_calculation": ["r²SCAN+D3 single point, 10 runs: from 3 s (14 atoms, 4×4×4 k-mesh, light settings) to 9 s (28 atoms, 32 k-points, spin-polarised, light settings) on 4 vCPUs (AMD EPYC), summing to 60 s.", "r²SCAN+D3 single point (28 atoms, 216 k-points, spin-polarised): 31 s on 16 vCPUs (Intel Xeon).", "r²SCAN+D3 relaxation (14 atoms, 4×4×4 k-mesh, spin-polarised, 5 steps): 6 s on 4 vCPUs (AMD EPYC).", "r²SCAN+D3 relaxation (28 atoms, 216 k-points, spin-polarised, 4 steps): 16 s on 16 vCPUs (AMD EPYC).", "r²SCAN+D3 single point with band energies, 2 runs (28 atoms, 216 k-points, spin-polarised): 15 s (bands at 6 k-points) and 27 s (bands at 43 k-points) on 16 vCPUs (AMD EPYC).", "s-dftd3, D3 dispersion energies at several volumes (14 atoms): 1 s on 4 vCPUs (AMD EPYC).", "Together these used 28 vCPU-minutes."]}}